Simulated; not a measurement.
{"formula": "Sr2MgPd4Ge3", "space_group": "P-4m2", "property": "orbital make-up of the electronic states", "method": {"name": "r²SCAN, with Löwdin's projections of the states", "program": "our DFT code", "known_error": "In our tests on 61 crystals, our DFT code and VASP agreed within 0.05 eV on a centre and 1 point on a share nine times in ten, but another choice of orbitals often changes a share by 10 to 60% of itself, and typically moves a centre by 0.1 eV, or by 0.3 for an early metal's d and 0.7 for a metal's p."}, "notes": ["Our DFT code projects the states on free atoms' orbitals, made orthogonal by Löwdin's method, and our own script averages over energy, so counts and shares are approximate.", "A shell's centre is the mean energy of the middle 80% of its filled states, over all its element's atoms, and its marks are the means around their 10% and 90% points. Its count includes its share of the bonds, so a formally empty shell has one too.", "Energies are from the Fermi level, and states are counted down to −12 eV, or −17 for Ge 4s and Ge 4p. A shell may have gaps between its marks, so its centre is a mean and needn't be a level. Weight in a distant band can pull a mark far out, and the centre too.", "Densities of states are of both spins, and are converged to about 5%, except beside narrow peaks and in dips. Those at the Fermi level are averaged over about 0.1 eV, so beside a steep edge they take in its tail.", "The rest of the states lies in shells that aren't named, such as most elements' outer s, or in no orbital, as between the atoms. Most metals' empty p shells aren't projected on, so their neighbours' counts and shares take in part of that weight.", "The empty d shell of Sr is projected on for the shares, and not for the counts.", "The d shell of Sr is wide enough to take in part of the neighbours' states, so its weight at the Fermi level can be too high."], "structure": {"cell": {"a": 4.371, "c": 10.517}, "sites": [["Sr", "2g", 0, 0.5, 0.2566], ["Mg", "1a", 0, 0, 0], ["Pd", "1c", 0.5, 0.5, 0.5], ["Pd", "1d", 0, 0, 0.5], ["Pd", "2g", 0, 0.5, 0.8623], ["Ge", "1b", 0.5, 0.5, 0], ["Ge", "2g", 0, 0.5, 0.622]], "relaxed_in": "r²SCAN", "starting_structure": "a calculated one from the Alexandria database"}, "values": {"filled_shells": {"Pd 4d": {"electrons_per_atom": 9.4, "centre_eV": -3.43, "lower_mark_eV": -4.7, "upper_mark_eV": -2.1}, "Ge 4s": {"electrons_per_atom": 1.6, "centre_eV": -8.73, "lower_mark_eV": -9.7, "upper_mark_eV": -2.8}, "Ge 4p": {"electrons_per_atom": 3.2, "centre_eV": -2.92, "lower_mark_eV": -5.0, "upper_mark_eV": -0.4}}, "states_at_the_fermi_level_per_eV_per_atom": 0.52, "mean_states_per_eV_per_atom_in_ranges_from_the_fermi_level": {"−1.5 to 0 eV": 0.44, "−0.3 to 0 eV": 0.5, "0 to 0.3 eV": 0.53, "0 to 1.5 eV": 0.41}, "shares_at_the_fermi_level_percent": {"Ge 4p": 43, "Pd 4d": 23, "Sr 4d": 19, "Ge 4s": 2, "the rest": 13}, "states_at_the_fermi_level_per_eV_per_atom_of_its_element": {"Sr 4d": 0.5, "Pd 4d": 0.3, "Ge 4s": 0.043, "Ge 4p": 0.74}}, "ground_state": {"method": "r²SCAN", "program": "our DFT code", "energy_above_hull_meV_per_atom": 30, "magnetic_order": "none"}, "notes_on_the_results": {"notes": ["Within 1.5 eV of the Fermi level the density of states, per eV and atom and averaged over about 0.1 eV, is highest (0.61) at −0.60 eV. It stays above half of that from −1.23 to +1.48 eV. Within 1.5 eV of the Fermi level it is lowest (0.29) at −1.35 eV."]}, "run_times": {"this_property": ["Our DFT code, r²SCAN single point with density of states, 2 runs (10 atoms, 256 k-points, 1,575-point k-mesh for the density of states): 37 to 39 s each on 16 vCPUs (AMD EPYC).", "Of these, the runs added for the analysis of the shells (methods run: r²SCAN) used 10 vCPU-minutes.", "Of these, the runs added for the analysis of the Fermi level (methods run: r²SCAN) used 9.9 vCPU-minutes.", "A calculation may also rest on runs that weren't added for it."]}}